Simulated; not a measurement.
{"formula": "Pd2CuAl", "space_group": "P4/mmm", "property": "orbital make-up of the electronic states", "method": {"name": "r²SCAN, with Löwdin's projections of the states", "program": "our DFT code", "known_error": "In our tests on 61 crystals, our DFT code and VASP agreed within 0.05 eV on a centre and 1 point on a share nine times in ten, but another choice of orbitals often changes a share by 10 to 60% of itself, and typically moves a centre by 0.1 eV, or by 0.3 for an early metal's d and 0.7 for a metal's p."}, "notes": ["Our DFT code projects the states on free atoms' orbitals, made orthogonal by Löwdin's method, and our own script averages over energy, so counts and shares are approximate.", "A shell's centre is the mean energy of the middle 80% of its filled states, over all its element's atoms, and its marks are the means around their 10% and 90% points. Its count includes its share of the bonds, so a formally empty shell has one too.", "Energies are from the Fermi level, and states are counted down to −12 eV, or −17 for Al 3p. A shell may have gaps between its marks, so its centre is a mean and needn't be a level. Weight in a distant band can pull a mark far out, and the centre too.", "Densities of states are of both spins, and are converged to about 5%, except beside narrow peaks and in dips. Those at the Fermi level are averaged over about 0.1 eV, so beside a steep edge they take in its tail.", "The rest of the states lies in shells that aren't named, such as most elements' outer s, or in no orbital, as between the atoms. Most metals' empty p shells aren't projected on, so their neighbours' counts and shares take in part of that weight."], "caution": "The crystal's structure or ground state is in some doubt; see the notes after the results.", "values": {"filled_shells": {"Pd 4d": {"electrons_per_atom": 9.4, "centre_eV": -3.71, "lower_mark_eV": -5.6, "upper_mark_eV": -1.7}, "Cu 3d": {"electrons_per_atom": 9.8, "centre_eV": -2.48, "lower_mark_eV": -4.3, "upper_mark_eV": -1.5}, "Al 3p": {"electrons_per_atom": 2.2, "centre_eV": -4.32, "lower_mark_eV": -7.5, "upper_mark_eV": -0.8}}, "states_at_the_fermi_level_per_eV_per_atom": 0.29, "mean_states_per_eV_per_atom_in_ranges_from_the_fermi_level": {"−1.5 to 0 eV": 0.43, "−0.3 to 0 eV": 0.26, "0 to 0.3 eV": 0.31, "0 to 1.5 eV": 0.3}, "shares_at_the_fermi_level_percent": {"Pd 4d": 32, "Al 3p": 25, "Cu 3d": 8, "the rest": 35}, "states_at_the_fermi_level_per_eV_per_atom_of_its_element": {"Pd 4d": 0.18, "Cu 3d": 0.093, "Al 3p": 0.29}}, "structure": {"cell": {"a": 3.076, "c": 5.744}, "sites": [["Pd", "2g", 0, 0, 0.2531], ["Cu", "1c", 0.5, 0.5, 0], ["Al", "1d", 0.5, 0.5, 0.5]], "relaxed_in": "r²SCAN", "starting_structure": "a calculated one from the Open Quantum Materials Database"}, "ground_state": {"method": "r²SCAN", "program": "our DFT code", "energy_above_hull_meV_per_atom": 28, "magnetic_order": "none"}, "notes_on_the_results": {"notes": ["Within 1.5 eV of the Fermi level the density of states, per eV and atom and averaged over about 0.1 eV, is highest (2.06) at the lower end of that range. Within 1.5 eV of the Fermi level it is lowest (0.24) at −0.25 eV.", "The remaining notes are on the crystal's structure and ground state.", "The crystal lies 28 meV per atom above another structure of this formula, one from OQMD in space group I4/mmm."]}, "run_times": {"this_property": ["Our DFT code, r²SCAN single point with density of states (4 atoms, 864 k-points, 5,292-point k-mesh for the density of states): 26 s on 4 vCPUs (Intel Xeon)."]}}